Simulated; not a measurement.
{"formula": "Ba4NBr3", "space_group": "Pmn2_1", "property": "orbital make-up of the electronic states", "method": {"name": "r²SCAN+rVV10, with Löwdin's projections of the states", "program": "our DFT code", "known_error": "In our tests on 61 crystals, our DFT code and VASP agreed within 0.05 eV on a centre and 1 point on a share nine times in ten, but another choice of orbitals often changes a share by 10 to 60% of itself, and typically moves a centre by 0.1 eV, or by 0.3 for an early metal's d and 0.7 for a metal's p."}, "notes": ["Our DFT code projects the states on free atoms' orbitals, made orthogonal by Löwdin's method, and our own script averages over energy, so counts and shares are approximate.", "A shell's centre is the mean energy of the middle 80% of its filled states, over all its element's atoms, and its marks are the means around their 10% and 90% points. Its count includes its share of the bonds, so a formally empty shell has one too.", "What a shell has below the lowest energy that is counted, as in the 2s bands of N, O and F, is left out, so its count can be short.", "Energies are from the valence-band top, and states are counted down to −12 eV, or −17 for Ba 5p. A shell may have gaps between its marks, so its centre is a mean and needn't be a level. Weight in a distant band can pull a mark far out, and the centre too.", "The shares of the highest filled and the lowest empty state are means over any states that are degenerate with them. Those within 0.3 eV can differ, since a flatter band nearby can outweigh that state.", "The rest of the states lies in shells that aren't named, such as most elements' outer s, or in no orbital, as between the atoms. Most metals' empty p shells aren't projected on, so their neighbours' counts and shares take in part of that weight.", "The empty d shell of Ba is projected on for the shares, and not for the counts.", "The d shell of Ba is wide enough to take in part of the neighbours' states, so its weight in the filled states can be too high.", "These states are calculated without spin–orbit coupling, which would split Ba 5p and Br 4p.", "The remaining notes are on the crystal's structure and ground state.", "r²SCAN+rVV10 can choose the wrong magnetic order, or give one to a crystal that really has none."], "structure": {"cell": {"a": 11.007, "b": 8.81, "c": 6.537}, "sites": [["Ba", "2a", 0, 0.1302, 0], ["Ba", "2a", 0, 0.8671, 0.4828], ["Ba", "4b", 0.2016, 0.7397, 0.0171], ["N", "2a", 0, 0.8546, 0.1064], ["Br", "2a", 0, 0.248, 0.4915], ["Br", "4b", 0.2426, 0.6368, 0.5158]], "relaxed_in": "r²SCAN+rVV10", "starting_structure": "a calculated one from the Alexandria database"}, "values": {"filled_shells": {"Ba 5p": {"electrons_per_atom": 5.9, "centre_eV": -14.15, "lower_mark_eV": -14.7, "upper_mark_eV": -13.4}, "N 2p": {"electrons_per_atom": 4.7, "centre_eV": -1.89, "lower_mark_eV": -2.2, "upper_mark_eV": -1.7}, "Br 4p": {"electrons_per_atom": 5.7, "centre_eV": -5.09, "lower_mark_eV": -5.5, "upper_mark_eV": -4.7}}, "shares_within_0.3_eV_of_the_valence_band_top_percent": {"Ba 5d": 60, "Br 4p": 5, "N 2p": 3, "the rest": 32}, "shares_within_0.3_eV_of_the_conduction_band_bottom_percent": {"Ba 5d": 71, "Br 4p": 3, "N 2p": 2, "the rest": 24}, "shares_of_the_highest_filled_state_percent": {"Ba 5d": 61, "Br 4p": 6, "N 2p": 4, "the rest": 29}, "shares_of_the_lowest_empty_state_percent": {"Ba 5d": 65, "N 2p": 1, "Br 4p": 1, "the rest": 32}}, "ground_state": {"method": "r²SCAN+rVV10", "program": "our DFT code", "energy_above_hull_meV_per_atom": 37, "magnetic_order": "antiferromagnetic"}, "notes_on_the_results": {"notes": ["The highest energy at which Ba 5p holds most of the states is −13.75 eV, and the next band begins 2.50 eV above that.", "The remaining notes are on the crystal's structure and ground state.", "Each spin is spread over several atoms or lies between them. The spin density's absolute value adds up to 1.45 μB per formula unit, and the moments within atomic spheres, without their signs, to 0.07. The state that counts as parallel spins has a net moment of 1.89 μB per formula unit."]}, "run_times": {"this_property": ["Our DFT code, r²SCAN+rVV10 single point with density of states, 2 runs (32 atoms, 45 k-points, 180-point k-mesh for the density of states, spin-polarised): 7.3 to 8.3 min each on 16 vCPUs (Intel Xeon).", "Of these, the runs added for the analysis of the shells (methods run: r²SCAN+rVV10) used 1.9 vCPU-hours.", "A calculation may also rest on runs that weren't added for it."]}}